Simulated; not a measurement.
{"formula": "Rb6CdF8", "space_group": "Fm-3m", "property": "orbital make-up of the electronic states", "method": {"name": "r²SCAN, with Löwdin's projections of the states", "program": "our DFT code", "known_error": "In our tests on 61 crystals, our DFT code and VASP agreed within 0.05 eV on a centre and 1 point on a share nine times in ten, but another choice of orbitals often changes a share by 10 to 60% of itself, and typically moves a centre by 0.1 eV, or by 0.3 for an early metal's d and 0.7 for a metal's p."}, "notes": ["Our DFT code projects the states on free atoms' orbitals, made orthogonal by Löwdin's method, and our own script averages over energy, so counts and shares are approximate.", "A shell's centre is the mean energy of the middle 80% of its filled states, over all its element's atoms, and its marks are the means around their 10% and 90% points. Its count includes its share of the bonds, so a formally empty shell has one too.", "What a shell has below the lowest energy that is counted, as in the 2s bands of N, O and F, is left out, so its count can be short.", "In our tests against measurement (in arXiv:1505.05245 and arXiv:2007.11150), r²SCAN put the d states of Zn and Cd 1.6 to 3.2 eV too high.", "Energies are from the valence-band top, and states are counted down to −12 eV, or −17 for Rb 4p and Cd 4d. A shell may have gaps between its marks, so its centre is a mean and needn't be a level. Weight in a distant band can pull a mark far out, and the centre too.", "The shares of the highest filled and the lowest empty state are means over any states that are degenerate with them. Those within 0.3 eV can differ, since a flatter band nearby can outweigh that state.", "These states are calculated without spin–orbit coupling, which would split Rb 4p.", "The remaining notes are on the crystal's structure and ground state.", "The gap of a halide in r²SCAN is typically 25 to 35% too narrow, by our tests."], "caution": "Some of these results are doubtful; see the notes after them.", "structure": {"cell": {"a": 11.094}, "sites": [["Rb", "24d", 0, 0.25, 0.25], ["Cd", "4a", 0, 0, 0], ["F", "8c", 0.25, 0.25, 0.25], ["F", "24e", 0.2042, 0, 0]], "relaxed_in": "r²SCAN", "starting_structure": "a calculated one, made by putting other elements into a structure from the Materials Project or the Crystallography Open Database and relaxing it with the learned potential PET-OMat"}, "values": {"filled_shells": {"Rb 4p": {"electrons_per_atom": 6.0, "centre_eV": -7.66, "lower_mark_eV": -8.0, "upper_mark_eV": -7.4}, "Cd 4d": {"electrons_per_atom": 10.0, "centre_eV": -4.61, "lower_mark_eV": -4.8, "upper_mark_eV": -2.7}, "F 2p": {"electrons_per_atom": 5.8, "centre_eV": -0.86, "lower_mark_eV": -2.0, "upper_mark_eV": -0.3}}, "shares_within_0.3_eV_of_the_valence_band_top_percent": {"F 2p": 83, "Cd 4d": 16, "the rest": 2}, "shares_within_0.3_eV_of_the_conduction_band_bottom_percent": {"F 2p": 3, "the rest": 97}, "shares_of_the_highest_filled_state_percent": {"F 2p": 83, "Cd 4d": 16, "the rest": 1}, "shares_of_the_lowest_empty_state_percent": {"F 2p": 2, "the rest": 98}}, "ground_state": {"method": "r²SCAN", "program": "our DFT code", "energy_above_hull_meV_per_atom": 14, "magnetic_order": "none"}, "notes_on_the_results": {"notes": ["The highest energy at which Rb 4p holds most of the states is −7.29 eV, and the next band begins 2.45 eV above that.", "The rest of the states lies in shells that aren't named, such as most elements' outer s, or in no orbital, as between the atoms. At the conduction-band bottom it is so large that the named shells are a poor description. Most metals' empty p shells aren't projected on, so their neighbours' counts and shares take in part of that weight."]}, "run_times": {"this_property": ["Our DFT code, r²SCAN single point with density of states (15 atoms, 4×4×4 k-mesh, 9×9×9 k-mesh for the density of states): 15 s on 16 vCPUs (Intel Xeon)."]}}